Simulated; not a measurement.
{"reaction": "Pd(OAc)2 → Pd(OAc) + OAc", "what": "Loss of OAc from bis(acetato)palladium as a radical, in the gas", "ligands": {"OAc": "acetato"}, "about": "Each species is calculated as one uncharged molecule in vacuum, in its lowest form found, whatever its form in a real solid, liquid or vapour. Molecules are chosen to fill series, and some have never been made.", "series": ["Loss of OAc from M(OAc)2 as a radical, in the gas", "Loss of X from PdX2 as a radical, in the gas"], "method": {"program": "The DFT code, in Gaussian basis sets, with all electrons and scalar relativity (X2C).", "structures": "Shapes, conformers and spins were searched with the learned potential OrbMol-v2. The lowest few of each spin were then relaxed in PBE0-D3(BJ), which also gave the harmonic vibrations. That used x2c-TZVPPall on C and H, and the energies' basis on other atoms.", "energies": "Single points on those structures, each with a search for lower electronic states, in x2c-TZVPPall (quadruple zeta from K on) with added diffuse functions, and with no counterpoise correction. Open shells are unrestricted, and so is a singlet where that lowers it. Each species has the spin that is lowest in ωB97M-V, which is the main method. ωB97M(2) is a double hybrid. Its second-order term can fail badly for a partly filled d shell, above all in the first row.", "CCSD(T)": "On restricted Hartree–Fock orbitals, in x2c-TZVPPall, plus MP2's change on going to x2c-QZVPPall with added diffuse functions. Hf to Hg instead have cc-pwCVTZ-PP and cc-pwCVQZ-PP, with core potentials. The valence is correlated, with any shells just under it, and the rest is frozen. It isn't extrapolated to a complete basis. Where CCSD(T)'s reference wasn't Hartree–Fock's lowest determinant, both runs of MP2 kept that reference, by maximum overlap. ", "thermal_terms": "An ideal gas at 1 bar, of rigid rotors with PBE0-D3(BJ)'s unscaled harmonic vibrations. The entropy of modes under about 100 cm⁻¹ is damped by Grimme's formula. Only one conformer counts, so entropies and free energies of floppy molecules are rough. All the methods share these terms, and the spin–orbit shift.", "charges_and_bond_orders": "Intrinsic charges and spin populations come from the DFT code's own form of intrinsic atomic orbitals, and bond orders are Wiberg–Mayer indices in similar orbitals.", "spin_orbit_coupling": "Its shift is that of self-consistent two-component PBE0, in a triple-zeta basis with spin–orbit core potentials on heavy atoms. A light degenerate radical has its first-order lowering instead, and a free F, Cl or Br atom has its hydride's shift plus that lowering (an atom's from the DFT code's built-in PBE atom)."}, "check_against_measurements": "This reaction counts as unchecked, as the check had too few cases like it. On 30 measured transition metals' bond enthalpies (nearly all to F, Cl or methyl, and none of them to Zr or Hf), ωB97M-V is off by a mean of 18 kJ/mol (4.8%), and passes the marks that were set beforehand.", "check_of_the_search": "Of 139 random reactions that were searched again, with 2.5 times the effort and other random starts, 0 of 263 species and 2 of 32 saddles came out over 4 kJ/mol lower. The largest fall in a barrier was 41 kJ/mol (13%). The reaction enthalpies moved by a mean of 0.1 kJ/mol (0.04%). That leaves out 1 whose repeat hadn't ended.", "doubts": ["Some of these results are doubtful; see the notes after them."], "products_less_reactants": {"enthalpy_at_298_K_kJ_per_mol": {"ωB97M-V": 333.0, "PBE0-D3(BJ)": 326.4, "r²SCAN-D4": 345.0, "ωB97M(2)": 358.6, "CCSD(T)": 359.4}, "agreement": "The 5 values agree on its sign. They span 33 kJ/mol, or 10% of ωB97M-V's.", "its_parts_kJ_per_mol": {"ωB97M-V electronic energy": 345.3, "spin–orbit shift": -0.3, "PBE0-D3(BJ) zero-point energy": -14.5, "heating to 298 K": 2.5}, "PBE0-D3(BJ)_entropy_at_298_K_J_per_mol_K": 209, "ωB97M-V_Gibbs_energy_at_1_bar_kJ_per_mol": {"298 K": 271, "500 K": 227, "700 K": 185}, "D3(BJ)_dispersion's_part_of_PBE0's_value_kJ_per_mol": 6.6}, "the_broken_bond_in_PBE0-D3(BJ)": {"ligand": "OAc", "binds": "by 2 of its 2 possible donor atoms", "distances_Å": {"Pd–O": [2.031, 2.031]}, "sum_of_those_bonds'_orders": 0.8, "ligand's_intrinsic_charge_e": -0.42, "ligand's_Bader_charge_e": -0.47, "electronic_energy_to_part_the_unrelaxed_fragments_kJ_per_mol": 362, "their_relaxation_afterwards_kJ_per_mol": {"the rest": -16, "the ligand": -7}}, "ceilings_on_the_rate": {"method": "A rough ceiling, as no path was searched: the equilibrium constant, times the rate at which the two products would rejoin if every collision of hard spheres 5 Å across did so, and at most kT/h. A barrier to rejoining, a change of spin or the need to line up makes the real rate lower, perhaps by powers of ten. It's the forward rate alone, in the high-pressure limit, so a small molecule at a reactor's pressure can be far slower, and a surface far faster. The rates aren't checked against measurements, and an error of 10 kJ/mol changes one 8-fold at 300 °C. The methods share their entropies, whose error can be tenfold too, and isn't in the spread.", "200 °C": {"log10_of_the_rate_per_s": {"ωB97M-V": -16.0, "PBE0-D3(BJ)": -15.2, "r²SCAN-D4": -17.3, "ωB97M(2)": -18.8, "CCSD(T)": -18.9}, "spread_across_methods_in_powers_of_ten": 3.6, "in_ωB97M-V": {"set_by": "the products' parting", "ΔH_kJ_per_mol": 332, "log10_of_the_prefactor_of_exp(−ΔH/RT)_per_s": 20.6}}, "300 °C": {"log10_of_the_rate_per_s": {"ωB97M-V": -9.6, "PBE0-D3(BJ)": -9.0, "r²SCAN-D4": -10.7, "ωB97M(2)": -11.9, "CCSD(T)": -12.0}, "spread_across_methods_in_powers_of_ten": 3.0, "in_ωB97M-V": {"set_by": "the products' parting", "ΔH_kJ_per_mol": 331, "log10_of_the_prefactor_of_exp(−ΔH/RT)_per_s": 20.6}}, "400 °C": {"log10_of_the_rate_per_s": {"ωB97M-V": -5.1, "PBE0-D3(BJ)": -4.6, "r²SCAN-D4": -6.0, "ωB97M(2)": -7.1, "CCSD(T)": -7.1}, "spread_across_methods_in_powers_of_ten": 2.6, "in_ωB97M-V": {"set_by": "the products' parting", "ΔH_kJ_per_mol": 330, "log10_of_the_prefactor_of_exp(−ΔH/RT)_per_s": 20.5}}}, "species": [{"species": "Pd(OAc)2", "name": "bis(acetato)palladium", "formula": "C4H6O4Pd", "spin": "singlet", "spins_tried": ["singlet", "triplet"], "starts_relaxed": {"by the learned potential": 38, "by DFT, until clearly higher": 3}, "in_PBE0-D3(BJ)": {"bonds_to_the_centre": [{"ligand": "OAc", "count": 2, "binds": "by 2 of its 2 possible donor atoms", "distances_Å": {"Pd–O": [2.03, 2.031]}, "sum_of_those_bonds'_orders": 0.8, "ligand's_intrinsic_charge_e": -0.42}], "angles_degrees": {"O–Pd–O": [64, 116, 180]}, "centre's_charge_e": {"intrinsic": 0.84, "Bader": 0.93}, "dipole_moment_D": 0.18, "highest_filled_level_eV": -7.47, "orbital_gap_eV": 5.07, "zero_point_energy_kJ_per_mol": 272.5, "entropy_at_298_K_J_per_mol_K": 412, "strongest_harmonic_infrared_bands_[cm⁻¹,km/mol]": [[423, 106], [710, 267], [1441, 146], [1542, 964], [1551, 85]], "atoms_Å": "Pd 0.000 0.000 0.000; O 1.176 1.653 -0.080; C 0.521 2.063 -1.086; C 0.823 3.361 -1.736; O -0.420 1.314 -1.490; H 0.304 4.152 -1.191; H 0.470 3.358 -2.765; H 1.892 3.563 -1.690; O 0.420 -1.315 1.490; C -0.531 -2.056 1.094; C -0.882 -3.315 1.796; O -1.176 -1.653 0.079; H -1.538 -3.073 2.635; H -1.410 -3.987 1.123; H 0.016 -3.785 2.192"}}, {"species": "Pd(OAc)", "name": "(acetato)palladium", "formula": "C2H3O2Pd", "spin": "doublet", "⟨S²⟩_in_ωB97M-V": 0.753, "spins_tried": ["doublet", "quartet"], "starts_relaxed": {"by the learned potential": 30, "by DFT, until clearly higher": 10}, "in_PBE0-D3(BJ)": {"bonds_to_the_centre": [{"ligand": "OAc", "count": 1, "binds": "by 2 of its 2 possible donor atoms", "distances_Å": {"Pd–O": [2.152, 2.152]}, "sum_of_those_bonds'_orders": 0.77, "ligand's_intrinsic_charge_e": -0.54}], "angles_degrees": {"O–Pd–O": [61]}, "centre's_charge_e": {"intrinsic": 0.54, "Bader": 0.56}, "centre's_intrinsic_spin_population": 0.76, "dipole_moment_D": 1.45, "highest_filled_level_eV": -6.8, "orbital_gap_eV": 4.18, "zero_point_energy_kJ_per_mol": 132.9, "entropy_at_298_K_J_per_mol_K": 335, "strongest_harmonic_infrared_bands_[cm⁻¹,km/mol]": [[696, 51], [1448, 68], [1464, 40], [1510, 229], [1556, 206]], "atoms_Å": "Pd 0.000 0.000 0.000; O 1.362 1.654 -0.199; C 0.566 2.195 -1.018; C 0.922 3.498 -1.658; O -0.521 1.622 -1.315; H 1.594 4.065 -1.018; H 0.022 4.068 -1.881; H 1.435 3.291 -2.599"}}, {"species": "OAc", "name": "the neutral radical of the acetato ligand", "formula": "C2H3O2", "smiles": "CC([O])=O", "spin": "doublet", "⟨S²⟩_in_ωB97M-V": 0.757}], "notes_on_the_results": {"doubts": ["ωB97M-V's reaction energy is 26 kJ/mol below CCSD(T)'s 372 (both electronic), so the main value is unsure.", "The DFT code warned of OAc in CCSD(T) (other roots, reference not lowest), so that method's value is less sure."]}, "run_times": ["search over shapes, conformers and spins, with the learned potential OrbMol-v2, 3 runs (7 to 15 atoms): 19 to 74 s each on 4 vCPUs (AMD EPYC, Intel Xeon).", "PBE0-D3(BJ) relaxations and vibrations, in the DFT code (15 atoms): 489 s on 8 vCPUs (AMD EPYC).", "single points in four functionals, with PBE0's charges and bond orders, in the DFT code (15 atoms): 535 s on 8 vCPUs (AMD EPYC).", "PBE0-D3(BJ) relaxations and vibrations, in the DFT code, 2 runs (7 to 8 atoms): 73 to 1,268 s each on 4 vCPUs (AMD EPYC).", "single points in four functionals, with PBE0's charges and bond orders, in the DFT code, 2 runs (7 to 8 atoms): 21 to 201 s each on 4 vCPUs (AMD EPYC).", "PBE0 single points without and with spin–orbit coupling, in the DFT code, 3 runs (7 to 15 atoms): 17 to 63 s each on 4 vCPUs (AMD EPYC).", "CCSD(T) in a triple-zeta basis, and MP2 in a quadruple-zeta one, in the DFT code (15 atoms): 714 s on 16 vCPUs (AMD EPYC).", "CCSD(T) in a triple-zeta basis, and MP2 in a quadruple-zeta one, in the DFT code, 3 runs (7 to 8 atoms): 58 to 413 s each on 8 vCPUs (AMD EPYC, Intel Xeon).", "PBE0-D3(BJ) single points of the two unrelaxed fragments, in the DFT code (8 atoms): 18 s on 4 vCPUs (AMD EPYC)."]}